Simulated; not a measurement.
{"material": "amorphous SiO₂/largely crystalline HfO₂ with an oxide layer of 50% Ac and 50% Zr", "family": "dipole layers between amorphous silica and largely crystalline hafnia", "design": {"dopant": "Zr", "codopant": "Ac", "share": 50}, "added_cations_1e14_per_cm2": {"Ac": 3.63, "Zr": 3.63}, "method": "Learned potentials made this structure. NEP89 quenched the two films, and PET-MAD relaxed them, and then, with every mass set to 25 u, melted the middle of the stack at 5000 K, held it at 3200 K for 4.5 ps, cooled it to 1400 K in 9 ps and then to 100 K, and relaxed it. r²SCAN at 500 eV (PAW, Γ point, dipole correction) then relaxed it for up to 12 steps, towards 0.12 eV/Å. Atoms tagged 0 stayed where the potentials put them, and those tagged 2 moved as one body. The undoped stacks' and crystalline oxides' values were calculated beforehand in the DFT code, with the same PAW files. A threshold shift is the vacuum step of a blank, which is the same stack with a layer of HfO₂, less this stack's.", "check_against_measurements": "This method missed its check: for six elements, differences between mean shifts were 0.32 V off, where 0.25 was allowed and predicting no change gives 0.44. That supports a large change's direction, and not its size. The other quantities are unchecked. No measured shift was compared for Ac. No measured shift was compared for Zr.", "limits": "There is no silicon channel, gate metal or fixed charge, and the layer was put at the interface by hand. The potentials have no explicit long-range electrostatics. PET-MAD's energies favour large dipoles more than r²SCAN's do, so it probably exaggerates differences between layers. The slab's free faces can set its gap. The melt's height is fixed by an assumed volume for each oxide, which the added thickness mostly repeats.", "note": "This is one small glass. Its step scatters from glass to glass by 0.6 to 1.2 V, depending on the layer, so only the mean of many is a prediction. A state's shares are as the DFT code divides it among the atoms, and another division would give other shares.", "zero_of_the_shifts": "The blank only adds HfO₂ to HfO₂, which should shift nothing, yet its vacuum step lies 0.26 ± 0.05 V from that of the stack with no layer, for an unknown cause. So the zero of these shifts is unsure by about that much, and those from the blank were mostly more negative than the measured ones.", "threshold_shift_of_all_cells_V": {"mean": -0.488, "standard_error": 0.071, "cells": 126, "mean_from_the_stack_with_no_layer": -0.225}, "r2SCAN": {"vacuum_step_hafnia_less_silica_eV": -1.367, "slab_gap_eV": 3.898, "highest_filled_state_shares": {"O": 0.86, "Si": 0.01, "Hf": 0.02, "Ac": 0.11, "Zr": 0.0}, "lowest_empty_state_shares": {"O": 0.39, "Si": 0.0, "Hf": 0.61, "Ac": 0.0, "Zr": 0.0}, "threshold_shift_V": -0.225, "largest_force_left_eV_per_angstrom": 0.333, "dopants": {"Ac": {"effective_coordination_number": 5.07, "oxygen_bond_angstrom": 2.475, "share_of_its_oxygens_on_Si": 0.76, "share_of_its_oxygens_on_Hf": 0.06}, "Zr": {"effective_coordination_number": 4.73, "oxygen_bond_angstrom": 2.053, "share_of_its_oxygens_on_Si": 0.35, "share_of_its_oxygens_on_Hf": 0.53}}, "Si_O_Si_bridges": 41, "oxygens_on_one_Si": 14, "O_O_bonds": 0}, "structure_from_the_learned_potentials": {"cell_angstrom": [10.5, 10.5, 29.0], "elements": "O O O Si O Si O Si O O O Si Si O Si O Si O O Si O O O Si Si O O O Si Si O Si O Si O Si O Si O Si O O Si O Si O O O O Si O O O O O O O O O O Si O Si O Si O O O O O Si O O O O O Hf O Hf Hf Hf Hf O O O O Hf O O Hf O O Hf O O Hf O O Hf O O O Hf O O O O Hf O Hf Hf O O O Hf O Hf O Hf O Hf O O Hf O O O O O O O O O O Hf Hf O Hf O Hf O O Hf O Ac O Zr O O O Ac Ac O O O Zr O Ac O O O Zr Zr O O O", "tags": "0001011001011100000101101101110001101010100110110100101011000011010100011111211122112121222222122211211121212212221112121112222121121121221221121111111111111111111111", "positions_angstrom": [[5.747, 2.725, 7.456], [1.735, 3.892, 5.487], [0.318, 4.396, 7.634], [6.516, 2.834, 8.968], [6.294, 5.914, 7.316], [5.407, 2.973, 12.008], [2.355, 3.952, 9.476], [0.259, 4.372, 6.006], [9.318, 0.576, 5.226], [9.733, 4.773, 12.965], [5.131, 6.697, 5.22], [9.656, 8.334, 11.189], [1.065, 4.775, 9.052], [2.458, 0.236, 12.655], [8.843, 1.992, 5.886], [10.344, 5.91, 5.603], [7.461, 5.685, 8.418], [9.013, 8.357, 5.865], [1.593, 8.544, 7.59], [6.648, 7.944, 10.478], [6.5, 4.325, 5.265], [5.69, 8.895, 9.503], [0.058, 9.367, 11.974], [5.953, 2.95, 5.867], [1.51, 7.871, 9.058], [5.646, 7.609, 11.682], [3.918, 0.04, 8.452], [0.049, 4.871, 10.322], [9.6, 6.264, 13.578], [4.256, 8.98, 8.786], [9.634, 3.344, 5.396], [9.035, 6.769, 6.067], [1.346, 0.962, 8.258], [3.712, 0.942, 13.349], [6.374, 7.294, 15.952], [6.416, 5.857, 5.687], [0.139, 8.024, 9.87], [2.049, 9.017, 6.107], [7.33, 1.573, 9.565], [10.226, 0.905, 8.289], [6.918, 6.473, 9.723], [4.352, 7.884, 7.559], [3.193, 3.701, 6.215], [1.755, 6.287, 8.848], [7.905, 6.877, 16.169], [0.735, 9.336, 5.25], [2.978, 8.407, 9.741], [9.073, 8.049, 16.512], [9.304, 1.963, 7.455], [8.556, 1.545, 10.698], [8.743, 6.346, 7.64], [9.842, 10.011, 7.562], [4.315, 4.129, 12.262], [4.4, 3.028, 5.302], [8.46, 0.77, 12.067], [3.531, 5.275, 6.696], [5.578, 3.229, 10.295], [4.745, 1.498, 12.212], [7.236, 1.981, 5.551], [2.794, 10.474, 6.214], [9.833, 9.723, 5.962], [7.792, 6.409, 5.112], [10.198, 3.925, 11.626], [8.924, 3.092, 11.073], [3.943, 6.858, 6.322], [9.828, 0.955, 9.835], [7.516, 4.09, 8.735], [8.129, 8.619, 10.612], [2.828, 7.73, 5.509], [3.059, 2.506, 7.338], [2.815, 0.906, 7.567], [6.62, 3.16, 13.06], [3.983, 3.234, 18.182], [3.436, 0.648, 17.85], [5.84, 5.597, 19.634], [9.21, 5.469, 19.799], [0.475, 5.664, 23.458], [2.321, 5.619, 19.562], [9.25, 4.134, 17.822], [0.601, 1.659, 19.764], [2.226, 8.329, 22.353], [7.474, 5.665, 23.458], [0.485, 2.919, 18.135], [7.967, 5.771, 17.413], [7.475, 6.918, 21.874], [4.413, 10.224, 14.247], [9.224, 8.328, 22.356], [5.631, 2.92, 20.245], [7.472, 4.194, 22.07], [5.721, 3.078, 22.36], [0.473, 9.444, 22.07], [9.223, 4.517, 23.885], [7.476, 0.413, 23.464], [7.472, 1.667, 21.882], [2.526, 8.73, 16.574], [0.474, 0.412, 23.464], [5.729, 9.766, 23.885], [2.224, 4.515, 23.887], [2.066, 4.235, 17.975], [2.198, 2.927, 20.166], [7.477, 9.446, 22.066], [5.772, 8.07, 20.296], [7.565, 6.614, 19.804], [5.387, 9.564, 16.747], [5.719, 1.71, 23.836], [7.844, 0.116, 18.688], [2.222, 6.958, 23.825], [0.502, 6.62, 19.646], [5.724, 6.96, 23.828], [3.973, 5.665, 23.456], [5.605, 4.367, 17.983], [3.971, 4.192, 22.067], [9.222, 9.764, 23.888], [9.226, 1.708, 23.836], [2.192, 9.479, 18.589], [0.491, 6.67, 14.351], [5.947, 9.411, 18.688], [2.221, 1.705, 23.838], [9.223, 9.126, 18.358], [5.721, 4.519, 23.882], [3.879, 1.729, 19.689], [7.426, 8.074, 18.421], [4.066, 8.456, 18.553], [2.222, 3.075, 22.362], [0.474, 6.917, 21.872], [3.974, 6.918, 21.872], [2.226, 9.763, 23.883], [8.833, 3.455, 15.99], [9.226, 6.958, 23.83], [0.22, 0.037, 18.588], [2.172, 8.08, 20.185], [0.474, 1.665, 21.88], [0.358, 5.478, 17.879], [3.566, 7.041, 14.671], [9.222, 3.077, 22.361], [4.023, 6.81, 19.726], [3.971, 1.666, 21.88], [5.727, 8.329, 22.353], [6.162, 1.714, 15.951], [3.976, 0.412, 23.463], [3.979, 9.445, 22.069], [9.224, 2.462, 20.175], [7.302, 1.806, 19.762], [0.474, 4.192, 22.07], [2.472, 4.655, 13.814], [9.322, 7.144, 12.26], [4.412, 7.604, 16.349], [3.416, 1.999, 14.562], [2.294, 4.461, 16.119], [0.889, 3.049, 12.271], [3.984, 5.405, 10.233], [3.494, 8.339, 12.629], [8.427, 6.246, 14.726], [5.563, 0.508, 19.766], [9.328, 8.108, 20.128], [0.719, 8.063, 15.869], [5.872, 4.438, 16.01], [0.102, 0.742, 13.214], [0.339, 9.69, 15.073], [0.582, 8.086, 18.129], [2.297, 0.391, 20.058], [4.476, 0.754, 16.055], [7.056, 3.244, 15.07], [4.258, 6.028, 17.715], [7.381, 3.29, 18.358], [2.7, 6.28, 11.926]]}, "structure_after_r2SCAN": {"cell_angstrom": [10.5, 10.5, 29.0], "elements": "O O O Si O Si O Si O O O Si Si O Si O Si O O Si O O O Si Si O O O Si Si O Si O Si O Si O Si O Si O O Si O Si O O O O Si O O O O O O O O O O Si O Si O Si O O O O O Si O O O O O Hf O Hf Hf Hf Hf O O O O Hf O O Hf O O Hf O O Hf O O Hf O O O Hf O O O O Hf O Hf Hf O O O Hf O Hf O Hf O Hf O O Hf O O O O O O O O O O Hf Hf O Hf O Hf O O Hf O Ac O Zr O O O Ac Ac O O O Zr O Ac O O O Zr Zr O O O", "tags": "0001011001011100000101101101110001101010100110110100101011000011010100011111211122112121222222122211211121212212221112121112222121121121221221121111111111111111111111", "positions_angstrom": [[5.747, 2.725, 7.456], [1.735, 3.892, 5.487], [0.318, 4.396, 7.634], [6.504, 2.841, 8.927], [6.294, 5.914, 7.316], [5.278, 3.086, 11.795], [2.347, 3.994, 9.449], [0.259, 4.372, 6.006], [9.318, 0.576, 5.226], [9.532, 4.637, 12.816], [5.131, 6.697, 5.22], [9.576, 8.307, 11.167], [1.048, 4.789, 9.043], [2.262, 0.271, 12.291], [8.843, 1.992, 5.886], [10.344, 5.91, 5.603], [7.461, 5.685, 8.418], [9.013, 8.357, 5.865], [1.593, 8.544, 7.59], [6.644, 7.981, 10.436], [6.5, 4.325, 5.265], [5.711, 8.931, 9.434], [-0.095, 9.164, 12.208], [5.953, 2.95, 5.867], [1.483, 7.887, 9.054], [5.596, 7.626, 11.587], [3.918, 0.04, 8.452], [-0.037, 4.87, 10.252], [9.361, 6.16, 13.335], [4.266, 8.994, 8.755], [9.634, 3.344, 5.396], [9.035, 6.769, 6.067], [1.346, 0.962, 8.258], [3.494, 1.041, 12.952], [6.178, 7.46, 15.484], [6.416, 5.857, 5.687], [0.144, 8.146, 9.883], [2.049, 9.017, 6.107], [7.229, 1.518, 9.494], [10.226, 0.905, 8.289], [6.944, 6.511, 9.698], [4.352, 7.884, 7.559], [3.193, 3.701, 6.215], [1.668, 6.316, 8.801], [7.673, 6.931, 15.764], [0.735, 9.336, 5.25], [2.985, 8.409, 9.685], [8.96, 7.942, 16.0], [9.304, 1.963, 7.455], [8.452, 1.48, 10.614], [8.743, 6.346, 7.64], [9.842, 10.011, 7.562], [4.258, 4.279, 12.107], [4.4, 3.028, 5.302], [8.348, 0.767, 12.012], [3.531, 5.275, 6.696], [5.505, 3.32, 10.133], [4.535, 1.645, 11.866], [7.236, 1.981, 5.551], [2.794, 10.474, 6.214], [9.833, 9.723, 5.962], [7.792, 6.409, 5.112], [10.04, 3.852, 11.461], [8.79, 3.05, 10.864], [3.943, 6.858, 6.322], [9.773, 0.888, 9.821], [7.516, 4.09, 8.735], [8.094, 8.721, 10.553], [2.828, 7.73, 5.509], [3.059, 2.506, 7.338], [2.815, 0.906, 7.567], [6.57, 3.208, 12.738], [3.919, 3.514, 17.686], [3.401, 0.923, 17.387], [5.722, 5.887, 19.167], [9.093, 5.739, 19.355], [0.39, 5.976, 22.882], [2.224, 5.922, 19.078], [9.178, 4.248, 17.521], [0.537, 1.875, 19.211], [2.141, 8.641, 21.777], [7.389, 5.977, 22.882], [0.451, 3.08, 17.588], [7.654, 5.907, 17.1], [7.391, 7.229, 21.298], [4.303, 10.381, 13.822], [9.14, 8.64, 21.78], [5.562, 3.191, 19.706], [7.388, 4.505, 21.494], [5.637, 3.389, 21.784], [0.389, 9.755, 21.494], [9.138, 4.829, 23.309], [7.391, 0.724, 22.888], [7.388, 1.978, 21.306], [2.465, 9.21, 16.098], [0.39, 0.724, 22.888], [5.644, 10.077, 23.309], [2.14, 4.827, 23.311], [1.988, 4.468, 17.554], [2.11, 3.21, 19.612], [7.392, 9.758, 21.491], [5.713, 8.378, 19.73], [7.469, 6.911, 19.207], [5.316, 9.815, 16.226], [5.634, 2.021, 23.26], [7.787, 0.358, 18.086], [2.138, 7.269, 23.249], [0.377, 6.889, 19.126], [5.639, 7.272, 23.252], [3.888, 5.977, 22.88], [5.545, 4.667, 17.484], [3.886, 4.504, 21.492], [9.138, 10.076, 23.312], [9.141, 2.019, 23.26], [2.098, 9.774, 18.064], [0.214, 6.65, 14.069], [5.901, 9.696, 18.13], [2.137, 2.017, 23.262], [9.173, 9.355, 17.585], [5.637, 4.831, 23.306], [3.824, 2.017, 19.143], [7.351, 8.357, 17.81], [3.993, 8.705, 18.006], [2.137, 3.386, 21.787], [0.389, 7.228, 21.296], [3.89, 7.229, 21.296], [2.142, 10.075, 23.307], [8.823, 3.629, 15.678], [9.142, 7.27, 23.254], [0.15, 0.221, 18.127], [2.083, 8.386, 19.645], [0.389, 1.977, 21.305], [0.221, 5.642, 17.465], [2.938, 7.36, 14.501], [9.138, 3.389, 21.786], [3.933, 7.079, 19.186], [3.886, 1.978, 21.304], [5.642, 8.641, 21.778], [6.075, 1.963, 15.477], [3.892, 0.724, 22.887], [3.894, 9.757, 21.493], [9.146, 2.816, 19.503], [7.209, 2.022, 19.188], [0.39, 4.504, 21.494], [2.188, 4.73, 13.415], [9.11, 6.952, 11.952], [4.241, 7.912, 15.93], [3.144, 2.083, 14.16], [2.216, 4.695, 15.726], [0.726, 2.972, 12.087], [4.024, 5.537, 10.04], [3.369, 8.446, 12.345], [8.101, 6.092, 14.386], [5.503, 0.779, 19.233], [9.252, 8.393, 19.478], [0.776, 8.137, 15.424], [5.772, 4.671, 15.526], [-0.033, 0.763, 13.171], [-0.047, 9.856, 15.255], [0.551, 8.257, 17.548], [2.232, 0.688, 19.546], [4.389, 1.01, 15.574], [7.055, 3.508, 14.689], [4.138, 6.293, 17.224], [7.219, 3.452, 17.806], [2.59, 6.376, 11.646]]}, "run_times": ["melt and quench of 2 cells with the learned potential PET-MAD, 64 runs (166 atoms): 3,029 to 5,940 s each on 4 vCPUs (AMD EPYC, Intel Xeon).", "r²SCAN relaxation, 128 runs (166 atoms): 300 to 3,095 s each on 16 vCPUs (AMD EPYC, Intel Xeon).", "HSE06 single point, 4 runs (166 atoms): 790 to 1,558 s each on 16 vCPUs (AMD EPYC, Intel Xeon)."]}